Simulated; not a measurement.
{"formula": "Ge3Si13", "space_group": "P1", "property": "piezoelectric response", "method": {"name": "r²SCAN, from the Berry phases and stresses of strained cells, the Born charges and the vibrations at Γ, at 0 K", "program": "dft", "known_error": "In our tests of r²SCAN on three crystals like wurtzite, d₃₃ was 2 to 20% from the measured one, and a soft crystal's coefficients, or those whose electrons' and atoms' parts largely cancel, can be much further off."}, "notes": ["The coefficients are the independent ones of one domain, in Voigt's notation, with x along a and y in the plane of a and b. e is for a held strain, and d for a free crystal. Both change sign in the inverted crystal."], "caution": "Some of these results are doubtful; see the notes after them.", "structure": {"cell": {"a": 6.714, "b": 8.667, "c": 12.257, "alpha": 106.43, "beta": 90, "gamma": 104.97}, "sites": [["Ge", "1a", 0, 0, 0], ["Ge", "1a", 0.0032, 0.497, 0.2536], ["Ge", "1a", 0.1283, 0.8701, 0.1274], ["Ge", "1a", 0.1905, 0.0639, 0.3193], ["Ge", "1a", 0.3793, 0.6246, 0.8759], ["Ge", "1a", 0.8143, 0.4341, 0.9385], ["Si", "1a", 0.0653, 0.1853, 0.6891], ["Si", "1a", 0.0655, 0.6875, 0.4431], ["Si", "1a", 0.13, 0.3708, 0.8758], ["Si", "1a", 0.1901, 0.5599, 0.5647], ["Si", "1a", 0.2516, 0.7503, 0.7496], ["Si", "1a", 0.2558, 0.2512, 0.0017], ["Si", "1a", 0.3173, 0.9346, 0.4436], ["Si", "1a", 0.3197, 0.4359, 0.189], ["Si", "1a", 0.3789, 0.1247, 0.6286], ["Si", "1a", 0.4431, 0.3147, 0.3156], ["Si", "1a", 0.4449, 0.8107, 0.0662], ["Si", "1a", 0.5025, 0.9987, 0.7522], ["Si", "1a", 0.5033, 0.4998, 0.5024], ["Si", "1a", 0.5612, 0.1819, 0.9396], ["Si", "1a", 0.566, 0.6866, 0.1912], ["Si", "1a", 0.6273, 0.3732, 0.626], ["Si", "1a", 0.6268, 0.8721, 0.3786], ["Si", "1a", 0.6854, 0.0616, 0.0664], ["Si", "1a", 0.6932, 0.5614, 0.8108], ["Si", "1a", 0.7492, 0.2452, 0.2538], ["Si", "1a", 0.7527, 0.7488, 0.5031], ["Si", "1a", 0.8139, 0.937, 0.6888], ["Si", "1a", 0.8719, 0.123, 0.3798], ["Si", "1a", 0.8734, 0.6217, 0.1282], ["Si", "1a", 0.9395, 0.8102, 0.8105], ["Si", "1a", 0.9394, 0.3113, 0.5655]], "relaxed_in": "r²SCAN", "starting_structure": "a calculated one from the Open Quantum Materials Database"}, "values": {"largest_longitudinal_e_C_per_m2": 0.01, "largest_longitudinal_d_pC_per_N": 0.0, "largest_shear_d_pC_per_N": 0.1, "size_of_hydrostatic_d_pC_per_N": 0.0, "largest_longitudinal_g_mV_m_per_N": 0.3, "largest_thickness_coupling_k2_percent": 0.0, "largest_shear_thickness_coupling_k2_percent": 0.0, "largest_clamped_film_e31f_C_per_m2": 0.0, "largest_harvesting_figure_GPa": 0.0, "e_C_per_m2": {"e11": 0.0, "e12": 0.0, "e13": 0.0, "e14": 0.0, "e15": 0.0, "e16": 0.0, "e21": 0.0, "e22": 0.0, "e23": 0.0, "e24": 0.0, "e25": 0.0, "e26": 0.0, "e31": 0.0, "e32": 0.0, "e33": 0.0, "e34": 0.0, "e35": 0.0, "e36": 0.0}, "d_pC_per_N": {"d11": 0.0, "d12": 0.0, "d13": 0.0, "d14": 0.0, "d15": 0.0, "d16": 0.0, "d21": 0.0, "d22": 0.0, "d23": 0.0, "d24": 0.0, "d25": 0.0, "d26": 0.0, "d31": 0.0, "d32": 0.0, "d33": 0.0, "d34": 0.0, "d35": 0.0, "d36": 0.0}}, "ground_state": {"method": "r²SCAN", "program": "dft", "energy_above_hull_meV_per_atom": 5, "magnetic_order": "none"}, "notes_on_the_results": {"notes": ["Elastic constants, with the atoms free and no field: C₁₁ = 189, C₁₂ = 47.5, C₁₃ = 40.7, C₂₂ = 182, C₂₃ = 47.4, C₃₃ = 189, C₄₄ = 68.8, C₅₅ = 62.0 and C₆₆ = 68.8 GPa, among others.", "The longitudinal e is largest in size along (x, y, z) = (0.46, −0.65, 0.60), at −0.01 C/m². Of that, −0.01 comes from the electrons with the atoms held, and 0.00 from the atoms' shifts.", "A plate's most nearly longitudinal thickness vibration has a coupling k² of under 0.1%, however the plate is cut. A shear thickness vibration's k² is under 0.1% in any cut.", "In a film that its substrate holds in the plane, the transverse coefficient e₃₁,f, which is the charge on its faces for a stretch in the plane, is up to 0.00 C/m² in size, with the film's normal along (x, y, z) = (0.82, 0.21, 0.53). The harvesting figure e₃₁,f²/ε is under 0.1 GPa.", "In size, the largest longitudinal d is 0.0 pC/N, along (x, y, z) = (0.46, −0.66, 0.60). The largest voltage coefficient g of a plate with electrodes on its faces, which is d over the free crystal's permittivity, both along its normal, is 0.3 mV m/N, along (x, y, z) = (0.46, −0.65, 0.60). The largest shear coefficient of any cut is 0.1 pC/N in size, with the field along (x, y, z) = (0.29, −0.16, 0.94), and the shear in a plane that contains the field. The hydrostatic coefficient, which is the polarisation that an equal pressure on all sides gives, is 0.0 pC/N in size.", "No total e here reaches 0.1 C/m², and two programs' values can differ by 0.02 C/m², so e and the figures that follow from it are rough.", "The remaining notes are on the crystal's structure and ground state.", "At its size, the gap in r²SCAN is typically 20 to 40% too narrow, by our tests, and can be under half the real one."]}, "run_times": {"this_property": ["r²SCAN DFPT Γ-point phonons, permittivity and Born charges with their ground state (32 atoms, 40 k-points, 140-point k-mesh for the density and further k-points of its own for the field's response): 8.8 min on 16 vCPUs (AMD EPYC).", "r²SCAN single point with Berry-phase polarisation, 13 runs (32 atoms, 168 k-points): 41 s to 3.0 min each on 16 vCPUs, summing to 17 min.", "Together these used 6.9 vCPU-hours."]}}